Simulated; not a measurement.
{"formula": "MnSn4Te5", "space_group": "I4", "property": "dielectric response", "method": {"name": "r²SCAN+U+rVV10 (U = 1.7 eV on Mn) finite displacements for the vibrations and the Born charges, by forces and Berry phases, and PBEsol+U (U = 3.9 eV on Mn) perturbation theory for the electronic permittivity, at 0 K, in its magnetic order and averaged over that order's domains", "program": "dft", "known_error": "In our tests on magnetic insulators, nearly all with a U, PBEsol's electronic permittivity on its own structures was typically 17% above the measured one (17 crystals, whose mean errors ran from 5 to 40%), and in CrN, where it stood in as it does here, both permittivities were about 35% above those of one measured film."}, "notes": ["The values leave out spin–orbit coupling.", "The remaining notes are on the crystal's structure and ground state.", "r²SCAN+rVV10 can choose the wrong magnetic order, or give one to a crystal that really has none."], "caution": "Some of these results are doubtful; see the notes after them.", "structure": {"cell": {"a": 9.836, "c": 6.28}, "sites": [["Mn", "2a", 0, 0, 0], ["Sn", "8c", 0.0987, 0.299, 0.5208], ["Te", "2a", 0, 0, 0.5327], ["Te", "8c", 0.0948, 0.2834, 0.0279]], "relaxed_in": "r²SCAN+rVV10", "starting_structure": "a calculated one from the Alexandria database"}, "values": {"static_permittivity": null, "electronic_permittivity": null, "ionic_permittivity": null, "refractive_index": null, "principal_refractive_indices": null, "birefringence": null, "reflectance_below_the_gap": null, "electronic_polarisability_Å3_per_formula_unit": null, "static_permittivity_tensor": null, "electronic_permittivity_tensor": null, "born_charges_e": null, "infrared_active_frequencies_cm-1": null, "permittivity_that_each_adds": null, "other_optical_frequencies_cm-1": null, "highest_polar_longitudinal_frequency_cm-1": null}, "ground_state": {"method": "r²SCAN+rVV10", "program": "dft", "energy_above_hull_meV_per_atom": 30, "magnetic_order": "antiferromagnetic"}, "notes_on_the_results": {"notes": ["In r²SCAN+rVV10 the gap is under 0.3 eV, so the crystal was relaxed again in r²SCAN+U+rVV10, with a U of 1.7 eV on Mn. These results are for that crystal, and the structure that is given is the one from which it began. The new cell is 0.2% larger, with the space group I4/m, and its gap on the k-mesh is 0.35 eV. Any axes, sites and symmetries in these results are that group's.", "The numbers that follow are only as calculated, and are too unsure to count as results. In PBEsol+U the gap is only 0.07 eV, under our limit of 0.1 eV, below which the response to a field may not be converged.", "Perturbation theory here doesn't take r²SCAN with spin, so the electronic permittivity is PBEsol+U's, on the same structure. HSE06 gave no electronic permittivity. One of its runs stopped before its end. So PBEsol stood in for HSE06, with a U of 3.9 eV on Mn. In our tests PBEsol+U's value was 8 to 34% above HSE06's in seven magnets, and 81% in one with a narrow gap, so it doesn't compare well with another crystal's in HSE06.", "Electronic permittivity ε∞, with the ions held: 40.20 in the plane of a and b and 48.05 along c, with a mean of 42.82. Well below the gap and above the vibrations, the mean gives a refractive index of 6.543, and the birefringence is 0.591, with the higher index for a field along c.", "Born charges in e, as means over directions, with their range over an element's sites: Mn +3.72, Sn +6.87, Te −6.30 to −5.98.", "The static permittivity is too unsure to count as a result. A polar vibration, at 16 cm⁻¹, is too near zero to tell whether the crystal would distort, since for such a vibration a real frequency under 20 cm⁻¹ can't be told from an imaginary one. As calculated, the static permittivity would be 238 in the plane of a and b and 1394 along c, with a mean of 624. The polar vibrations' mean frequency, weighted by what each adds and taken over inverse squares, is only roughly 19 cm⁻¹.", "Optical vibrations at Γ, without the longitudinal shift, run from 16 to 129 cm⁻¹, and number 27. The lowest optical vibration's kinetic energy is 62% Mn and 28% Te, and the highest one's 68% Mn, 21% Te and 11% Sn. With the field that a long polar wave brings, the highest frequency in any direction is 138 cm⁻¹, and that vibration's kinetic energy is 58% Mn, 28% Te and 15% Sn.", "A comparison in PBEsol, with a U of 3.9 eV on Mn, without dispersion forces, on the crystal relaxed again, gave no result. In PBEsol+U the crystal has no gap, so it screens a steady field completely. That relaxation, and any run in PBEsol with phonons or Berry phases, count in this record's times, but not in its values.", "The remaining notes are on the crystal's structure and ground state.", "The ground state's band edges weren't searched for again with spin–orbit coupling, so its gap with that may be too wide.", "Calculated moments can open a gap as narrow as this crystal's in one that is really a metal, as r²SCAN's do in TaSe₂, though a real gap may also be wider."]}, "run_times": {"this_property": ["r²SCAN+U+rVV10 single point, 4 runs (20 atoms, spin-polarised): from 7 s (12 k-points, light settings) to 42 s (96 k-points) on 16 vCPUs, summing to 70 s.", "r²SCAN+U+rVV10 relaxation, 3 runs (20 atoms, spin-polarised): from 84 s (75 k-points, 4 steps) to 2.2 min (40 k-points, 4 steps) on 16 vCPUs (Intel Xeon), summing to 5.8 min.", "r²SCAN+U+rVV10 search for the lowest filling of the orbitals (20 atoms, 6 k-points, spin-polarised, light settings): 33 s on 4 vCPUs (Intel Xeon).", "r²SCAN+U+rVV10 single point with band energies, 4 runs (20 atoms, 75 k-points, spin-polarised): from 1.9 min (bands at 78 k-points) to 3.4 min (bands at 75 k-points) on 16 vCPUs, summing to 11 min.", "r²SCAN+U+rVV10 finite-difference Γ-point phonons with their ground state (20 atoms, 75 k-points, spin-polarised): 39 min on 16 vCPUs (AMD EPYC).", "r²SCAN+U+rVV10 single point with Berry-phase polarisation, 61 runs (20 atoms, 100 k-points, spin-polarised): 66 s to 5.7 min each on 16 vCPUs, summing to 2.4 h.", "HSE06 single point (20 atoms, 18 k-points, spin-polarised): 16 min on 16 vCPUs (AMD EPYC).", "HSE06 DFPT permittivity and Born charges with their ground state, unfinished (20 atoms, 18 k-points, spin-polarised): 15 h on 32 vCPUs (Intel Xeon).", "PBEsol+U single point, 5 runs (20 atoms, spin-polarised): from 20 s to 39 s (both of those: 12 k-points, light settings) on 4 vCPUs (Intel Xeon), summing to 2.4 min.", "PBEsol+U single point, 2 runs (20 atoms, spin-polarised): 54 s (96 k-points) and 1.7 min (75 k-points) on 16 vCPUs (Intel Xeon).", "PBEsol+U search for the lowest filling of the orbitals, 2 runs (20 atoms, 6 k-points, spin-polarised, light settings): 33 to 36 s each on 4 vCPUs (Intel Xeon).", "PBEsol+U single point with band energies, 7 runs (20 atoms, spin-polarised): from 2.5 min (75 k-points, bands at 60 k-points) to 4.9 min (75 k-points, bands at 156 k-points) on 16 vCPUs, summing to 25 min.", "PBEsol+U DFPT permittivity and Born charges with their ground state (20 atoms, 75 k-points, further k-points of its own for the field's response, spin-polarised): 94 min on 16 vCPUs (Intel Xeon).", "PBEsol+U relaxation, 2 runs (20 atoms, spin-polarised): 44 s (40 k-points, 7 steps) and 3.7 min (196 k-points, 4 steps) on 16 vCPUs.", "Together these used 572 vCPU-hours."]}}